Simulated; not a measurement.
{"material": "amorphous La₀.₈Hf₀.₂O₁.₃₇N₀.₁₅ on Si", "family": "amorphous insulators on silicon, germanium and other cubic channels", "design": {"channel": "Si", "host": "La", "guest": "Hf", "share": 0.2, "nitrogen": 0.1}, "what": "one periodic stack of amorphous La₀.₈Hf₀.₂O₁.₃₇N₀.₁₅ and Si(001), with two interfaces", "formula": "Hf8La32N8O68Si88", "method": "A stack is periodic, with two abrupt interfaces on Si(001), and has no native oxide, interlayer, hydrogen or fixed charge. The insulator has just enough extra anions to take the electrons of the faces' cut bonds. The insulator was melted and quenched between the faces by the learned potential PET-MAD, with every mass set to 25 u, under restraints that keep the channel whole, its back bonds free of anions, the anions apart and the film unpolarised. Then r²SCAN relaxed it for up to about eight steps at one k-point, with the channel's inner planes held, and lined up the two sides by the potentials at their atoms. The insulator's edges are medians over 6 cells of the glass alone, which PET-MAD quenched and r²SCAN relaxed. They are from PBE0 with 1/ε∞ of exact exchange, in one snapshot of PET-MAD's zero-point and 300 K vibrations. The channel's edges are HSE06's at r²SCAN's lattice, with the valence edge raised as spin–orbit coupling raises r²SCAN's. The code is our DFT code, but for the channel's lattice and spin–orbit shift and the glass's ε∞, which are VASP's.", "check_against_measurements": {"summary": "This method failed its check, against internal photoemission from one group on 12 channels and photoemission from seven groups on silicon. Between channels, a change in the insulator's conduction edge over the channel's valence edge was 0.68 eV off (root mean square), where 0.5 was allowed and predicting no change gives 0.70. A change of insulator was 0.69 eV off for electrons, against 0.64, and 0.87 for holes, against 0.92. Without silica, both were about twice as far off as predicting no change. Against internal photoemission, the conduction edges of insulators other than silica lay 0.5 eV too low on silicon, on average, and 0.5 eV too high on germanium. Barriers for holes were 0.7 eV too high on average, and Al₂O₃'s and HfO₂'s on silicon 0.9 to 2.3 eV too high. Nine of the alloy channels weren't compared, SiGe among them. The channel's gap, which the barrier for electrons subtracts, is unchecked, as are the density, the permittivity and the bonds.", "properties": {}}, "caveats": ["The potential feels no long-range field, and it sets where the ions near the interface end up, and so the interface's dipole. Melting eight pairs again in r²SCAN moved their mean barriers by up to 0.7 eV, and the standard errors leave that out.", "A stack has a gap if r²SCAN gives it over 0.3 eV at its one k-point. The others are averaged in, and the mean is unsound if they are the majority.", "By our own rule, a cell is partly crystallised if its cations' strongest Bragg peak is over half a perfect crystal's. Glassy ones have 0.15 to 0.4 of it, and some lie between.", "The hybrid's gaps of these glasses can miss those of real films by about 2 eV either way. Silica's is 9.9 eV against a measured 8.9 (Afanas'ev and Stesmans, 2000)."], "against_photoemission": "This very pair wasn't compared. In the check's AlLaO₃ on Si, the insulator's conduction edge over the channel's valence edge is within 0.1 eV of one group's measured value, and the barrier for holes is 0.36 eV above what follows from that group's gap of the insulator. In the check's LaLuO₃ on Si, the insulator's conduction edge over the channel's valence edge is 0.12 eV below one group's measured value, and the barrier for holes is 0.21 eV above what follows from that group's gap of the insulator. In the check's LaScO₃ on Si, the insulator's conduction edge over the channel's valence edge is 0.18 eV below one group's measured value, and the barrier for holes is within 0.1 eV of what follows from that group's gap of the insulator. Nitrogen moves the valence edge, and this design may miss by another amount.", "this_stack": {"electron_barrier_ev": 2.041, "hole_barrier_ev": 0.922, "r2scan_gap_at_one_k_point_ev": 0.11}, "mean_of_all_stacks": {"electron_barrier_ev": 1.389, "hole_barrier_ev": 1.575, "percent_with_a_gap": 70.0}, "partly_crystallised": false, "strongest_bragg_peak_of_the_cations": 0.327, "mean_atom_of_the_channel_faces": {"bonds_to_insulator_anions": 1.938, "bonds_to_insulator_cations": 0.0, "bonds_along_the_face": 0.0, "share_with_under_four_bonds": 0.062}, "largest_force_left_ev_angstrom": 0.398, "quench_ps": 13.8, "structure_from_learned_potential": {"lattice_angstrom": [[10.88, 0.0, 0.0], [0.0, 10.88, 0.0], [0.0, 0.0, 31.588]], "sites_fractional": [["Si", 0.9732, 0.9748, 0.4324], ["Si", 0.2689, 0.273, 0.4319], ["Si", 0.0115, 0.5234, 0.4286], ["Si", 0.2282, 0.73, 0.429], ["Si", 0.5177, 0.0227, 0.4296], ["Si", 0.7274, 0.2301, 0.4281], ["Si", 0.4848, 0.4792, 0.4324], ["Si", 0.7703, 0.7557, 0.4294], ["Si", 0.1235, 0.3756, 0.3889], ["Si", 0.3741, 0.1296, 0.3876], ["Si", 0.122, 0.8765, 0.3881], ["Si", 0.3745, 0.6194, 0.3881], ["Si", 0.6193, 0.373, 0.3864], ["Si", 0.874, 0.121, 0.3878], ["Si", 0.6237, 0.8713, 0.3891], ["Si", 0.875, 0.6244, 0.3836], ["Si", 0.9996, 0.2488, 0.3457], ["Si", 0.2493, 0.0011, 0.3455], ["Si", 0.0013, 0.7522, 0.3432], ["Si", 0.248, 0.4983, 0.3444], ["Si", 0.4978, 0.2488, 0.3431], ["Si", 0.7479, 0.9968, 0.3447], ["Si", 0.4984, 0.7484, 0.3456], ["Si", 0.747, 0.4974, 0.344], ["Si", 0.125, 0.125, 0.3014], ["Si", 0.375, 0.375, 0.3014], ["Si", 0.125, 0.625, 0.3014], ["Si", 0.375, 0.875, 0.3014], ["Si", 0.625, 0.125, 0.3014], ["Si", 0.875, 0.375, 0.3014], ["Si", 0.625, 0.625, 0.3014], ["Si", 0.875, 0.875, 0.3014], ["Si", 0.0, 0.0, 0.2583], ["Si", 0.25, 0.25, 0.2583], ["Si", 0.0, 0.5, 0.2583], ["Si", 0.25, 0.75, 0.2583], ["Si", 0.5, 0.0, 0.2583], ["Si", 0.75, 0.25, 0.2583], ["Si", 0.5, 0.5, 0.2583], ["Si", 0.75, 0.75, 0.2583], ["Si", 0.125, 0.375, 0.2153], ["Si", 0.375, 0.125, 0.2153], ["Si", 0.125, 0.875, 0.2153], ["Si", 0.375, 0.625, 0.2153], ["Si", 0.625, 0.375, 0.2153], ["Si", 0.875, 0.125, 0.2153], ["Si", 0.625, 0.875, 0.2153], ["Si", 0.875, 0.625, 0.2153], ["Si", 0.0, 0.25, 0.1722], ["Si", 0.25, 0.0, 0.1722], ["Si", 0.0, 0.75, 0.1722], ["Si", 0.25, 0.5, 0.1722], ["Si", 0.5, 0.25, 0.1722], ["Si", 0.75, 0.0, 0.1722], ["Si", 0.5, 0.75, 0.1722], ["Si", 0.75, 0.5, 0.1722], ["Si", 0.125, 0.125, 0.1292], ["Si", 0.375, 0.375, 0.1292], ["Si", 0.125, 0.625, 0.1292], ["Si", 0.375, 0.875, 0.1292], ["Si", 0.625, 0.125, 0.1292], ["Si", 0.875, 0.375, 0.1292], ["Si", 0.625, 0.625, 0.1292], ["Si", 0.875, 0.875, 0.1292], ["Si", 0.0036, 0.995, 0.0848], ["Si", 0.2518, 0.2502, 0.0851], ["Si", 0.9997, 0.5004, 0.0855], ["Si", 0.2532, 0.7466, 0.085], ["Si", 0.4982, 0.0014, 0.0877], ["Si", 0.7494, 0.2529, 0.0843], ["Si", 0.5011, 0.4982, 0.083], ["Si", 0.7544, 0.7462, 0.0861], ["Si", 0.1308, 0.3812, 0.0424], ["Si", 0.3773, 0.1226, 0.042], ["Si", 0.1271, 0.8669, 0.0403], ["Si", 0.3815, 0.6293, 0.0393], ["Si", 0.6302, 0.3795, 0.0372], ["Si", 0.8792, 0.1233, 0.0428], ["Si", 0.6216, 0.8708, 0.0478], ["Si", 0.8747, 0.6221, 0.0405], ["Si", 0.9832, 0.2771, 0.0013], ["Si", 0.2759, 0.9736, 0.9979], ["Si", 0.0184, 0.7182, 0.9954], ["Si", 0.2392, 0.5227, 0.9967], ["Si", 0.5323, 0.2182, 0.9997], ["Si", 0.7291, 0.0047, 0.0057], ["Si", 0.4948, 0.7751, 0.9975], ["Si", 0.7766, 0.4876, 0.9911], ["La", 0.4452, 0.8375, 0.5985], ["La", 0.1237, 0.8305, 0.6675], ["La", 0.0977, 0.1964, 0.6344], ["O", 0.2597, 0.3289, 0.6], ["La", 0.5276, 0.2718, 0.7083], ["O", 0.7477, 0.3756, 0.6375], ["La", 0.8116, 0.0347, 0.7159], ["La", 0.2405, 0.9751, 0.8795], ["La", 0.4159, 0.1741, 0.8125], ["O", 0.4779, 0.4936, 0.6922], ["O", 0.3854, 0.8754, 0.9864], ["O", 0.3897, 0.6227, 0.5918], ["O", 0.0199, 0.026, 0.4771], ["O", 0.9856, 0.9668, 0.6201], ["O", 0.8987, 0.8319, 0.6869], ["N", 0.7386, 0.5986, 0.6894], ["La", 0.7868, 0.7791, 0.6206], ["O", 0.6902, 0.0209, 0.8338], ["O", 0.8435, 0.7416, 0.7926], ["O", 0.4248, 0.7708, 0.7373], ["O", 0.2253, 0.574, 0.7846], ["O", 0.3717, 0.378, 0.4444], ["O", 0.209, 0.212, 0.4732], ["O", 0.1881, 0.5697, 0.5372], ["La", 0.9982, 0.0011, 0.957], ["O", 0.7174, 0.2732, 0.7407], ["La", 0.4759, 0.9441, 0.6989], ["O", 0.9819, 0.6352, 0.5976], ["La", 0.6209, 0.8063, 0.8047], ["O", 0.2949, 0.4583, 0.9554], ["O", 0.8393, 0.0991, 0.5474], ["O", 0.1269, 0.8665, 0.5425], ["O", 0.6362, 0.0838, 0.6743], ["La", 0.6706, 0.9024, 0.5183], ["La", 0.3847, 0.6094, 0.5177], ["O", 0.6321, 0.1183, 0.4406], ["La", 0.2646, 0.2469, 0.9442], ["O", 0.7417, 0.2349, 0.8949], ["La", 0.1889, 0.5355, 0.6112], ["O", 0.4923, 0.5649, 0.8809], ["O", 0.0979, 0.1274, 0.5543], ["Hf", 0.5642, 0.6484, 0.7117], ["N", 0.7531, 0.542, 0.9399], ["Hf", 0.8385, 0.7091, 0.7281], ["O", 0.1146, 0.6315, 0.4404], ["O", 0.7299, 0.692, 0.4734], ["O", 0.7274, 0.5879, 0.5821], ["Hf", 0.7547, 0.7341, 0.9363], ["O", 0.8707, 0.4023, 0.8359], ["O", 0.372, 0.3362, 0.7666], ["Hf", 0.4125, 0.2691, 0.5754], ["Hf", 0.8749, 0.4767, 0.6048], ["Hf", 0.9811, 0.9789, 0.5593], ["N", 0.2141, 0.0289, 0.9535], ["La", 0.0029, 0.5448, 0.8077], ["O", 0.9694, 0.5818, 0.735], ["La", 0.7312, 0.1665, 0.6142], ["O", 0.3014, 0.1849, 0.8783], ["O", 0.5561, 0.7456, 0.6526], ["N", 0.9634, 0.7607, 0.9457], ["N", 0.5676, 0.7476, 0.9511], ["O", 0.1947, 0.2252, 0.6951], ["Hf", 0.0999, 0.684, 0.905], ["O", 0.1301, 0.6208, 0.9785], ["La", 0.9094, 0.9178, 0.8324], ["La", 0.2074, 0.4471, 0.7239], ["O", 0.4799, 0.0964, 0.7481], ["La", 0.1186, 0.1271, 0.7579], ["O", 0.8959, 0.1764, 0.6692], ["La", 0.7642, 0.2313, 0.8137], ["O", 0.948, 0.4908, 0.4732], ["O", 0.2779, 0.776, 0.4738], ["O", 0.4854, 0.2522, 0.9519], ["La", 0.8715, 0.3905, 0.7059], ["O", 0.6723, 0.8336, 0.7327], ["N", 0.8741, 0.3868, 0.5514], ["O", 0.6314, 0.1073, 0.9861], ["O", 0.0185, 0.0084, 0.8877], ["O", 0.3962, 0.0996, 0.5551], ["N", 0.9159, 0.0741, 0.7801], ["O", 0.8696, 0.8664, 0.4429], ["O", 0.5069, 0.4092, 0.5466], ["La", 0.9149, 0.3709, 0.908], ["O", 0.1943, 0.6284, 0.6757], ["La", 0.2531, 0.7938, 0.7809], ["O", 0.464, 0.9272, 0.8849], ["La", 0.9779, 0.2489, 0.5079], ["O", 0.5197, 0.2707, 0.625], ["O", 0.6499, 0.9263, 0.59], ["La", 0.5615, 0.5069, 0.621], ["O", 0.7307, 0.8, 0.8802], ["O", 0.0389, 0.2259, 0.955], ["O", 0.5126, 0.773, 0.5318], ["O", 0.0629, 0.52, 0.885], ["O", 0.2528, 0.0166, 0.8066], ["Hf", 0.4479, 0.74, 0.8965], ["La", 0.0244, 0.6858, 0.5235], ["O", 0.5517, 0.3293, 0.838], ["La", 0.7252, 0.4802, 0.5091], ["O", 0.7727, 0.9348, 0.961], ["La", 0.5889, 0.3974, 0.9075], ["O", 0.7777, 0.2932, 0.4706], ["O", 0.8631, 0.8313, 0.5473], ["O", 0.272, 0.7476, 0.9095], ["O", 0.466, 0.9783, 0.474], ["O", 0.1439, 0.9148, 0.7321], ["O", 0.0168, 0.4041, 0.6419], ["N", 0.8776, 0.3743, 0.9839], ["O", 0.3129, 0.9211, 0.6486], ["La", 0.2572, 0.0119, 0.5073], ["O", 0.0451, 0.3528, 0.7574], ["La", 0.6374, 0.0305, 0.9039], ["La", 0.4367, 0.5141, 0.8101], ["O", 0.5945, 0.606, 0.7739], ["O", 0.4244, 0.7434, 0.8301], ["O", 0.0796, 0.7621, 0.8485]]}, "structure_after_r2scan": {"lattice_angstrom": [[10.88, 0.0, 0.0], [0.0, 10.88, 0.0], [0.0, 0.0, 31.588]], "sites_fractional": [["Si", 0.9741, 0.9754, 0.4335], ["Si", 0.2685, 0.2754, 0.4344], ["Si", 0.0096, 0.5224, 0.432], ["Si", 0.2205, 0.7348, 0.4314], ["Si", 0.512, 0.0264, 0.4312], ["Si", 0.7206, 0.2331, 0.4283], ["Si", 0.4854, 0.4806, 0.4345], ["Si", 0.771, 0.7571, 0.4316], ["Si", 0.1227, 0.3769, 0.3896], ["Si", 0.3695, 0.1318, 0.3877], ["Si", 0.1194, 0.8776, 0.3872], ["Si", 0.3726, 0.6235, 0.3902], ["Si", 0.6136, 0.3762, 0.3855], ["Si", 0.8719, 0.1232, 0.3889], ["Si", 0.622, 0.873, 0.3903], ["Si", 0.8726, 0.6223, 0.385], ["Si", 0.9996, 0.2489, 0.3464], ["Si", 0.2489, 0.0008, 0.3454], ["Si", 0.9989, 0.7498, 0.3441], ["Si", 0.2489, 0.5007, 0.346], ["Si", 0.4965, 0.2476, 0.3434], ["Si", 0.7476, 0.9965, 0.3459], ["Si", 0.498, 0.7485, 0.3465], ["Si", 0.7461, 0.4967, 0.3443], ["Si", 0.125, 0.125, 0.3014], ["Si", 0.375, 0.375, 0.3014], ["Si", 0.125, 0.625, 0.3014], ["Si", 0.375, 0.875, 0.3014], ["Si", 0.625, 0.125, 0.3014], ["Si", 0.875, 0.375, 0.3014], ["Si", 0.625, 0.625, 0.3014], ["Si", 0.875, 0.875, 0.3014], ["Si", 0.0, 0.0, 0.2583], ["Si", 0.25, 0.25, 0.2583], ["Si", 0.0, 0.5, 0.2583], ["Si", 0.25, 0.75, 0.2583], ["Si", 0.5, 0.0, 0.2583], ["Si", 0.75, 0.25, 0.2583], ["Si", 0.5, 0.5, 0.2583], ["Si", 0.75, 0.75, 0.2583], ["Si", 0.125, 0.375, 0.2153], ["Si", 0.375, 0.125, 0.2153], ["Si", 0.125, 0.875, 0.2153], ["Si", 0.375, 0.625, 0.2153], ["Si", 0.625, 0.375, 0.2153], ["Si", 0.875, 0.125, 0.2153], ["Si", 0.625, 0.875, 0.2153], ["Si", 0.875, 0.625, 0.2153], ["Si", 0.0, 0.25, 0.1722], ["Si", 0.25, 0.0, 0.1722], ["Si", 0.0, 0.75, 0.1722], ["Si", 0.25, 0.5, 0.1722], ["Si", 0.5, 0.25, 0.1722], ["Si", 0.75, 0.0, 0.1722], ["Si", 0.5, 0.75, 0.1722], ["Si", 0.75, 0.5, 0.1722], ["Si", 0.125, 0.125, 0.1292], ["Si", 0.375, 0.375, 0.1292], ["Si", 0.125, 0.625, 0.1292], ["Si", 0.375, 0.875, 0.1292], ["Si", 0.625, 0.125, 0.1292], ["Si", 0.875, 0.375, 0.1292], ["Si", 0.625, 0.625, 0.1292], ["Si", 0.875, 0.875, 0.1292], ["Si", 0.0044, 0.9944, 0.0852], ["Si", 0.2523, 0.2502, 0.086], ["Si", 0.0001, 0.5005, 0.0859], ["Si", 0.252, 0.748, 0.0859], ["Si", 0.4997, 0.0005, 0.0887], ["Si", 0.7504, 0.2519, 0.0847], ["Si", 0.5018, 0.4971, 0.0845], ["Si", 0.7564, 0.7454, 0.0869], ["Si", 0.1329, 0.381, 0.0437], ["Si", 0.3772, 0.1213, 0.0443], ["Si", 0.1283, 0.8687, 0.0406], ["Si", 0.3832, 0.6305, 0.0426], ["Si", 0.6298, 0.3797, 0.0387], ["Si", 0.8818, 0.1233, 0.0434], ["Si", 0.6242, 0.8701, 0.0495], ["Si", 0.877, 0.6248, 0.0407], ["Si", 0.9855, 0.2782, 0.0027], ["Si", 0.2782, 0.9774, 0.9993], ["Si", 0.0228, 0.7193, 0.9946], ["Si", 0.2449, 0.5236, 0.9999], ["Si", 0.5304, 0.2166, 0.0025], ["Si", 0.7316, 0.003, 0.007], ["Si", 0.4941, 0.7751, 0.0007], ["Si", 0.7755, 0.4876, 0.9938], ["La", 0.4403, 0.8544, 0.5974], ["La", 0.1461, 0.8295, 0.6704], ["La", 0.1292, 0.206, 0.6353], ["O", 0.2689, 0.3437, 0.5967], ["La", 0.5679, 0.2864, 0.7072], ["O", 0.7556, 0.3634, 0.6449], ["La", 0.844, 0.0345, 0.709], ["La", 0.2606, 0.979, 0.8795], ["La", 0.4228, 0.1908, 0.8097], ["O", 0.4895, 0.5098, 0.6921], ["O", 0.3877, 0.8777, 0.9907], ["O", 0.3856, 0.6316, 0.5918], ["O", 0.0253, 0.0227, 0.4782], ["O", 0.9055, 0.013, 0.6203], ["O", 0.923, 0.8276, 0.6848], ["N", 0.7501, 0.6178, 0.6842], ["La", 0.7796, 0.7824, 0.6238], ["O", 0.7278, 0.0196, 0.8404], ["O", 0.849, 0.7663, 0.7911], ["O", 0.446, 0.7937, 0.7368], ["O", 0.2607, 0.5792, 0.7846], ["O", 0.3725, 0.379, 0.4467], ["O", 0.2061, 0.2173, 0.4756], ["O", 0.1844, 0.5827, 0.5372], ["La", 0.0044, 0.0049, 0.9538], ["O", 0.7445, 0.2991, 0.7435], ["La", 0.4956, 0.9659, 0.6976], ["O", 0.9736, 0.6255, 0.5945], ["La", 0.6375, 0.8298, 0.801], ["O", 0.3108, 0.4595, 0.9606], ["O", 0.823, 0.0907, 0.5363], ["O", 0.1154, 0.8783, 0.5535], ["O", 0.6615, 0.1025, 0.6724], ["La", 0.67, 0.9099, 0.518], ["La", 0.382, 0.6183, 0.5183], ["O", 0.6257, 0.1224, 0.4423], ["La", 0.2616, 0.2559, 0.9405], ["O", 0.7451, 0.2484, 0.8991], ["La", 0.1797, 0.5415, 0.6092], ["O", 0.4914, 0.5669, 0.8817], ["O", 0.0797, 0.1367, 0.5572], ["Hf", 0.5798, 0.6681, 0.7086], ["N", 0.7523, 0.5399, 0.9428], ["Hf", 0.8507, 0.7138, 0.7275], ["O", 0.1097, 0.6335, 0.4415], ["O", 0.7327, 0.6956, 0.4759], ["O", 0.722, 0.5827, 0.5832], ["Hf", 0.752, 0.7312, 0.9371], ["O", 0.9094, 0.3842, 0.8366], ["O", 0.4114, 0.3542, 0.7641], ["Hf", 0.4134, 0.2765, 0.5698], ["Hf", 0.8648, 0.469, 0.6066], ["Hf", 0.9612, 0.9902, 0.5621], ["N", 0.2209, 0.037, 0.9551], ["La", 0.0458, 0.5284, 0.8075], ["O", 0.9718, 0.5806, 0.74], ["La", 0.7254, 0.1673, 0.6053], ["O", 0.3191, 0.1917, 0.8781], ["O", 0.5608, 0.763, 0.6502], ["N", 0.9721, 0.7612, 0.945], ["N", 0.571, 0.7423, 0.9563], ["O", 0.245, 0.2476, 0.6925], ["Hf", 0.1207, 0.6884, 0.905], ["O", 0.139, 0.6232, 0.9814], ["La", 0.938, 0.9277, 0.828], ["La", 0.256, 0.453, 0.7217], ["O", 0.5243, 0.108, 0.7514], ["La", 0.1276, 0.1397, 0.7529], ["O", 0.9885, 0.1788, 0.6909], ["La", 0.7806, 0.231, 0.813], ["O", 0.9494, 0.4886, 0.477], ["O", 0.2553, 0.7894, 0.477], ["O", 0.4826, 0.2488, 0.955], ["La", 0.9111, 0.3889, 0.7084], ["O", 0.6912, 0.8481, 0.726], ["N", 0.8456, 0.3643, 0.5562], ["O", 0.6326, 0.1079, 0.9904], ["O", 0.0371, 0.0154, 0.8872], ["O", 0.3831, 0.103, 0.5562], ["N", 0.9272, 0.0809, 0.7773], ["O", 0.8715, 0.867, 0.4441], ["O", 0.5079, 0.4208, 0.5425], ["La", 0.9143, 0.3846, 0.9095], ["O", 0.2072, 0.6331, 0.6753], ["La", 0.2744, 0.802, 0.7818], ["O", 0.4765, 0.9411, 0.8889], ["La", 0.9645, 0.2544, 0.5079], ["O", 0.5235, 0.2775, 0.6178], ["O", 0.6377, 0.9473, 0.5882], ["La", 0.551, 0.5135, 0.6198], ["O", 0.6946, 0.7736, 0.8819], ["O", 0.0389, 0.2324, 0.956], ["O", 0.5073, 0.7821, 0.5315], ["O", 0.082, 0.5219, 0.8885], ["O", 0.267, 0.0235, 0.8068], ["Hf", 0.4738, 0.7475, 0.8956], ["La", 0.0195, 0.6989, 0.5243], ["O", 0.563, 0.3324, 0.8404], ["La", 0.7129, 0.4835, 0.5116], ["O", 0.7742, 0.9352, 0.9623], ["La", 0.5812, 0.4006, 0.9102], ["O", 0.7695, 0.3019, 0.4697], ["O", 0.8572, 0.8341, 0.5496], ["O", 0.2932, 0.7525, 0.9102], ["O", 0.4544, 0.9842, 0.4747], ["O", 0.1542, 0.9121, 0.734], ["O", 0.0202, 0.4023, 0.6387], ["N", 0.8796, 0.3776, 0.9892], ["O", 0.3215, 0.9438, 0.6508], ["La", 0.2437, 0.0144, 0.5097], ["O", 0.0919, 0.3608, 0.7599], ["La", 0.6464, 0.0496, 0.9053], ["La", 0.4718, 0.528, 0.8083], ["O", 0.6225, 0.6276, 0.7698], ["O", 0.449, 0.7577, 0.8297], ["O", 0.1035, 0.7635, 0.8487]]}, "definitions": "The barrier for holes is the channel's valence edge less the insulator's, and that for electrons is the insulator's conduction edge less the channel's. By our own rule, the glass's valence edge passes over one filled level for every 20 anions, which in oxides usually puts it 0.2 to 0.7 eV under the highest, and with nitrogen can put it further. Its conduction edge passes over up to as many empty levels that are spread over fewer than ten atoms.", "run_times": ["r²SCAN and HSE06 on the channel's crystal in our DFT code (8 atoms): 26 s on 16 vCPUs (Intel Xeon).", "melt, quench and vibrations of the glass with PET-MAD, 6 runs (91 atoms): 1,690 to 2,629 s each on 4 vCPUs (AMD EPYC).", "r²SCAN relaxation of the glass in our DFT code, 6 runs (91 atoms): 607 to 926 s each on 16 vCPUs (AMD EPYC, Intel Xeon).", "levels of the glass in our DFT code, once with HSE06 and twice with dielectric-dependent PBE0, 6 runs (91 atoms): 350 to 591 s each on 16 vCPUs (AMD EPYC, Intel Xeon).", "melt and quench of the insulator on the channel with PET-MAD, 10 runs (204 atoms): 463 to 1,085 s each on 16 vCPUs (AMD EPYC, Intel Xeon).", "r²SCAN relaxation of the stack in our DFT code, 10 runs (204 atoms): 148 to 405 s each on 16 vCPUs (AMD EPYC, Intel Xeon)."]}